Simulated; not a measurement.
{"formula": "C10H8O6Pb", "space_group": "C2/c", "property": "band gap", "method": {"name": "HSE06, without phonons or spin–orbit coupling, but for the values that name the coupling", "program": "dft"}, "notes": ["The change that spin–orbit coupling makes to the gap is from HSE06 made self-consistent with it.", "Coordinates of k are in the reciprocal axes of the conventional cell."], "structure": {"cell": {"a": 10.048, "b": 9.712, "c": 9.966, "beta": 100.13}, "sites": [["Pb", "4e", 0, 0.2398, 0.25], ["H", "8f", 0.0995, 0.183, 0.6593], ["H", "8f", 0.1489, 0.1757, 0.923], ["H", "8f", 0.1598, 0.4271, 0.9469], ["H", "8f", 0.1746, 0.3554, 0.5346], ["C", "8f", 0.0554, 0.1028, 0.5896], ["C", "8f", 0.0832, 0.0997, 0.9578], ["C", "8f", 0.1394, 0.0032, 0.5476], ["C", "8f", 0.1816, 0.4879, 0.7467], ["C", "8f", 0.2103, 0.4901, 0.4006], ["O", "8f", 0.1198, 0.4199, 0.1707], ["O", "8f", 0.1588, 0.3608, 0.4331], ["O", "8f", 0.2224, 0.3768, 0.7042]], "relaxed_in": "r²SCAN+rVV10", "starting_structure": "a measured one from the Crystallography Open Database"}, "values": {"band_gap_eV": 5.13, "gap_type": "indirect", "valence_top_at": "zone-boundary point k = (1, 0, 0)", "conduction_bottom_at": "Γ", "least_direct_gap_eV": 5.21, "least_direct_gap_at": "zone-boundary point k = (0.5, 0.5, 0)", "band_gap_with_spin_orbit_eV": 5.07, "least_direct_gap_with_spin_orbit_eV": 5.14}, "ground_state": {"method": "r²SCAN+rVV10", "program": "dft", "energy_above_hull_meV_per_atom": 173, "band_gap_eV": 4.25, "band_gap_with_spin_orbit_eV": 4.22, "magnetic_order": "none"}, "notes_on_the_results": {"on_the_method": {"known_error": "In our tests on crystals other than halides to which it gave 4 to 6 eV, HSE06 missed 14 measured band gaps by 0.4 eV on average, nearly always too narrow, and 28 edges of absorption by as much, either way."}}, "run_times": {"this_property": ["HSE06 single point with band energies (50 atoms, 12 k-points, bands at 4 k-points): 35 s on 16 vCPUs (AMD EPYC).", "HSE06 single point (50 atoms, 8 k-points): 15 s on 16 vCPUs (AMD EPYC).", "HSE06+SOC single point (50 atoms, 8 k-points): 2.1 min on 16 vCPUs (Intel Xeon).", "Together these used 47 vCPU-minutes."]}}